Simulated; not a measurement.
{"formula": "YbAuSb", "space_group": "P6_3mc", "property": "Seebeck coefficient against doping and temperature", "of": {"carriers": "holes"}, "method": {"name": "Boltzmann equation at a constant relaxation time, on HSE06's bands with spin–orbit coupling, as our own script fitted them to its levels and r²SCAN's", "program": "The DFT code and BoltzTraP2 26.3.1", "known_error": "In our tests on five undoped semimetals at 300 K, it had the wrong sign in two, and missed the measured coefficients by 8 to 79 μV/K, while it gave another, Fe₂VAl, a false gap of about 1 eV. In later tests with the DFT code on ScAs and WSi₂, whose bands overlap by over 1 eV, it had the right signs, and missed their small coefficients by up to 7 μV/K. Our only test on a doped crystal whose bands overlap by over 0.1 eV in r²SCAN was Cu₃SbSe₄, which is really a semiconductor, and there it missed measured coefficients by up to 370 μV/K."}, "notes": ["BoltzTraP2 interpolated the bands from 399 k-points that symmetry leaves distinct, and misses further points near the edges by about 3 meV.", "Each mass is that of one parabolic band with as many holes and the same conductivity or Seebeck coefficient. Those are of the holes alone, and count the undoped crystal's own among them.", "The values without an axis are for grains of all orientations side by side.", "While one sign of carrier conducts, the coefficient depends on how the relaxation time changes with energy, and not on its length. The second set of values has scattering in proportion to the density of states, which in doped crystals missed measurements by more, nearly always falling short, and sometimes had the wrong sign. Among undoped semimetals it had the measured sign in CoSi, NbP, NbAs, TaAs and ScAs, but on r²SCAN's bands not in Fe₂VAl.", "Doping only moves the Fermi level in the static crystal's bands, which is crude at 10²¹ per cm³. Phonon drag and polarons are left out, and whether the crystal can be so doped or so heated isn't calculated.", "The remaining notes are on the crystal's structure and ground state.", "A real form can lie above another if it is made at high pressure or temperature. DFT can also misrank two forms, as r²SCAN puts rutile above anatase, and hcp Co above bcc.", "r²SCAN binds trivalent Yb too weakly, by about 0.6 eV for each Yb atom beyond its usual error, and divalent YbCl₂ by 0.4, in our tests against measurement."], "caution": "Some of these results are doubtful; see the notes after them.", "structure": {"cell": {"a": 4.67, "c": 7.652}, "sites": [["Yb", "2a", 0, 0, 0], ["Au", "2b", "1/3", "2/3", 0.1857], ["Sb", "2b", "1/3", "2/3", 0.7774]], "relaxed_in": "r²SCAN", "starting_structure": "a measured one from the Crystallography Open Database"}, "values": {"seebeck_coefficient_microvolt_per_K": null}, "ground_state": {"method": "r²SCAN", "program": "dft", "energy_above_hull_meV_per_atom": 21, "magnetic_order": "none"}, "notes_on_the_results": {"notes": ["The fit to HSE06's levels misses by more than our check allows. So the figures are only a guide, and aren't counted as this crystal's values.", "The bands are r²SCAN's, corrected by a fit to HSE06's own levels at 62 k-points. Near the edges the fit misses a point that is left out of it by about 51 meV, on average.", "The bands have an overlap of 0.09 eV, against an overlap of 0.34 eV in r²SCAN with spin–orbit coupling. A narrow gap or an overlap can change much with the method, and these results with it. HSE06 places f bands only roughly, so these results would be unreliable if the narrow f bands of Yb lay near a band edge, which this calculation doesn't tell.", "Within 0.3 eV of their top, the valence bands have maxima at a point near k = (0.02, 0, 0.04) (one valley, in one spin–orbit branch) and at a point near k = (0, 0, 0.04) (2 valleys, in one spin–orbit branch, 0.01 eV lower). Here k is in the reciprocal axes of the conventional cell. Near the valence band's top the fit misses one of HSE06's own levels by 190 meV, so a valley there may be only the fit's, and the holes' masses and coefficients may be well off. Near the conduction band's bottom the fit misses one of HSE06's own levels by 101 meV. Valleys with a barrier of under 15 meV between them count as one. Where the coupling parts the spins, a valley that is named for a point may lie beside it.", "If the real crystal has a gap, even HSE06 may leave it too narrow or closed, since the structure was relaxed without one, which can move the bonds that set it.", "The undoped crystal's own electrons and holes change the coefficient by 10 μV/K or more up to 10¹⁹ per cm³ at 300 K, up to 10²⁰ at 600 K and up to 10²⁰ at 900 K, and the second set's often at heavier doping and lower temperature too. Those values, of which some even have their sign reversed, hang on the overlap, and on giving electrons and holes the same relaxation time.", "The undoped values hang on the overlap, and the coefficient above all on the assumption that electrons and holes have the same relaxation time. At 600 and 900 K the two sets disagree even in its sign, so the bands alone don't settle it.", "A null Seebeck coefficient at one doping is where the Fermi level would lie over 0.5 eV beyond the overlap, which wasn't calculated.", "The highest power factor is sought among the dopings of 10¹⁷ to 10²¹ per cm³ that give the coefficient the carriers' own sign, and leave the Fermi level within 0.5 eV of the overlap. At 300, 600 and 900 K its coefficient is under 100 μV/K in size, so the carriers' own conduction of heat would leave a poor thermoelectric.", "The remaining notes are on the crystal's structure and ground state.", "The crystal lies 21 meV per atom above another structure of this formula, one from OQMD in space group F-43m.", "r²SCAN puts ytterbium's filled 4f states too high, which often closes a gap. In that functional the crystal's electrons nearly fill whole bands, so the real one may well be a semiconductor.", "Spin–orbit coupling takes the ground state's density of states at the Fermi level from 0.15 to 0.25 per eV per atom."]}, "run_times": {"this_property": ["r²SCAN+SOC single point with band energies, 11 runs (6 atoms, 486 k-points): from 17 s (bands at 8 k-points) to 46 s (bands at 117 k-points) on 16 vCPUs (AMD EPYC), summing to 5.2 min.", "Gaussian-process model of a hybrid's correction to the bands, 5 runs: 3 to 9 s each on 4 vCPUs (AMD EPYC), summing to 25 s.", "HSE06+SOC single point with band energies, 4 runs (6 atoms, 48 k-points, light settings): from 4.7 min (bands at 12 k-points) to 9.6 min (bands at 18 k-points) on 16 vCPUs (AMD EPYC), summing to 29 min.", "BoltzTraP2, band interpolation and Boltzmann transport (6 atoms, 14 bands, 399 irreducible k-points): 28 s on 4 vCPUs (AMD EPYC).", "BoltzTraP2, band interpolation and search for valleys (6 atoms, 14 bands, 399 irreducible k-points): 24 s on 4 vCPUs (AMD EPYC).", "Together these used 9.1 vCPU-hours."]}}